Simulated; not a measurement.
{"formula": "Hf4TiRh5", "space_group": "P4/mmm", "property": "optical response and colour of a metal", "method": {"name": "r²SCAN", "program": "dft", "known_error": "In our tests on 21 metals, its reflectance near 633 nm missed the measured one by 4 percentage points in the median, but by 19 to 28 in copper, TiN and AuAl₂, and in an earlier test by 38 in VN."}, "notes": ["The spectrum is that of independent particles, without local fields or spin–orbit coupling. The free electrons' damping isn't calculated, but taken as 0.1 eV. The transitions between bands are smeared by 0.1 eV, and their lifetimes, which would smooth peaks and dips, are left out.", "A reflectance is a flat surface's at normal incidence, and the colour is that of its mirror reflection in daylight. They and ε are means over polarisations. The film is free-standing and has that mean ε, and the sunlight is AM1.5G. The sphere is far smaller than the wavelength, and a value for a range is a mean over photon energy. The dip is the lowest clear local minimum from 390 to 750 nm, and its place is only rough.", "The lowest plasmon is taken as the first energy at which ε₁ rises through zero with an ε₂ under 2, or under 5 if that zero is sharp. The strongest peak of energy loss can lie far higher. Over 8 eV ε₁ often grazes zero, so the plasmon can be many eV wide, and another zero could have counted. Its energy hasn't been tested against measurement."], "structure": {"cell": {"a": 3.195, "c": 16.38}, "sites": [["Hf", "2g", 0, 0, 0.1921], ["Hf", "2g", 0, 0, 0.3968], ["Ti", "1a", 0, 0, 0], ["Rh", "1d", 0.5, 0.5, 0.5], ["Rh", "2h", 0.5, 0.5, 0.0906], ["Rh", "2h", 0.5, 0.5, 0.2925]], "relaxed_in": "r²SCAN", "starting_structure": "a calculated one from the Alexandria database"}, "values": {"unscreened_plasma_energy_of_free_electrons_eV": 5.46, "least_unscreened_plasma_energy_over_polarisations_eV": 3.92, "polarisation_of_plasmon_and_onset": "across c", "lowest_plasmon_eV": 12.19, "interband_onset_eV": null, "reflectance_percent": {"450 nm": 35, "550 nm": 34, "633 nm": 48, "650 nm": 51}, "permittivity_at_633_nm": {"ε1": -2.3, "ε2": 8.1}, "dip_in_reflectance": {"wavelength_nm": 510, "reflectance_percent": 32}, "interband_ε2": {"0.5 eV": 98, "0.75 eV": 32, "1 eV": 18, "1.25 eV": 11, "1.5 eV": 8.4, "2 eV": 7.6, "3 eV": 12, "5 eV": 13}, "plasmonic_quality_−ε1/ε2_at_633_nm": 0.28, "colour_CIELAB": {"L*": 67, "a*": 11, "b*": 2, "C*": 11}, "sunlight_absorbed_by_an_opaque_piece_percent": 39, "daylight_through_a_10_nm_film_percent": 47, "width_of_hyperbolic_range_eV": 0.0, "absorption_of_a_small_sphere_in_water_um2_per_um3": {"400 to 700 nm": 18, "700 to 1350 nm": 7.1}, "mean_interband_ε2_from_800_to_2500_nm": 25}, "ground_state": {"method": "r²SCAN", "program": "dft", "energy_above_hull_meV_per_atom": 80, "magnetic_order": "none"}, "notes_on_the_results": {"notes": ["The free electrons' plasma energy is 5.46 eV (6.1 across c and 3.9 along c). The plasmon is given for light polarised across c, where the crystal conducts best. That polarisation's ε₁ first rises through zero at 2.00 eV, but with an ε₂ of 9.0 that is too damped to count as a plasmon. The lowest zero that is sharp, or has little loss, is the plasmon at 12.19 eV.", "Up to 8 eV, the mean ε₂ of the transitions between bands has a local peak of 18 at 3.9 eV. For light polarised across c, the ε₂ of the transitions between bands is already over 1 at 0.3 eV, the lowest energy that is looked at, so no onset is given. A clear window, in which it stays under 1 just above the plasmon, is looked for only where the plasmon lies under 5 eV.", "At 633 nm, by axis, ε is −0.64 + 9.1i across c and −5.5 + 6.1i along c. Depending on the polarisation, it reflects 42% across c and 59% along c, a contrast of 17 points.", "Between 0.5 and 5 eV, a small sphere of it in water absorbs with its most prominent peak at 2.05 eV, where its cross-section for each volume is 26 μm² per μm³ and ε is −3.3 + 5.7i for the polarisation that absorbs most. By 5 eV that cross-section has risen further, to 43. The sphere's plasmon needs ε₁ near −3.5 and a small ε₂.", "From 2.00 eV to 2.20 eV, ε₁ is negative for one polarisation and positive for another, and that is the widest of several such stretches. But to count as hyperbolic it has to be larger in size than ε₂ in both, and no such range is 0.05 eV wide. Within that stretch it comes nearest at 2.14 eV, where ε is 2.0 + 9.0i across c and −1.4 + 5.4i along c."]}, "run_times": {"this_property": ["r²SCAN single point with independent-particle optics (10 atoms, 392 k-points, 206 bands, k·p interpolation between the k-points): 4.2 min on 4 vCPUs (Intel Xeon)."]}}